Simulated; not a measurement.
{"formula": "La2Au3GaGe4", "space_group": "P-4m2", "property": "orbital make-up of the electronic states", "method": {"name": "r²SCAN, with Löwdin's projections of the states", "program": "our DFT code", "known_error": "In our tests on 61 crystals, our DFT code and VASP agreed within 0.05 eV on a centre and 1 point on a share nine times in ten, but another choice of orbitals often changes a share by 10 to 60% of itself, and typically moves a centre by 0.1 eV, or by 0.3 for an early metal's d and 0.7 for a metal's p."}, "notes": ["Our DFT code projects the states on free atoms' orbitals, made orthogonal by Löwdin's method, and our own script averages over energy, so counts and shares are approximate.", "A shell's centre is the mean energy of the middle 80% of its filled states, over all its element's atoms, and its marks are the means around their 10% and 90% points. Its count includes its share of the bonds, so a formally empty shell has one too.", "Energies are from the Fermi level, and states are counted down to −12 eV, or −17 for La 5d, Ga 4s, Ga 4p, Ge 4s and Ge 4p. A shell may have gaps between its marks, so its centre is a mean and needn't be a level. Weight in a distant band can pull a mark far out, and the centre too.", "Densities of states are of both spins, and are converged to about 5%, except beside narrow peaks and in dips. Those at the Fermi level are averaged over about 0.1 eV, so beside a steep edge they take in its tail.", "The rest of the states lies in shells that aren't named, such as most elements' outer s, or in no orbital, as between the atoms. Most metals' empty p shells aren't projected on, so their neighbours' counts and shares take in part of that weight.", "The d shell of La is wide enough to take in part of the neighbours' states, so its weight in the filled states and at the Fermi level can be too high.", "The f shell of La is empty in the free atom, so its count is mixed in from other states, and its weight in the filled states and at the Fermi level depends much on the projection.", "These states are calculated without spin–orbit coupling, which would split Au 5d."], "values": {"filled_shells": {"La 5d": {"electrons_per_atom": 2.1, "centre_eV": -3.01, "lower_mark_eV": -8.5, "upper_mark_eV": -0.7}, "La 4f": {"electrons_per_atom": 0.2, "centre_eV": -1.86, "lower_mark_eV": -5.9, "upper_mark_eV": -0.3}, "Au 5d": {"electrons_per_atom": 9.5, "centre_eV": -5.69, "lower_mark_eV": -6.9, "upper_mark_eV": -3.9}, "Ga 4s": {"electrons_per_atom": 1.2, "centre_eV": -6.62, "lower_mark_eV": -11.0, "upper_mark_eV": -1.7}, "Ga 4p": {"electrons_per_atom": 2.0, "centre_eV": -4.62, "lower_mark_eV": -10.2, "upper_mark_eV": -1.2}, "Ge 4s": {"electrons_per_atom": 1.5, "centre_eV": -8.95, "lower_mark_eV": -11.2, "upper_mark_eV": -2.8}, "Ge 4p": {"electrons_per_atom": 2.9, "centre_eV": -3.77, "lower_mark_eV": -7.3, "upper_mark_eV": -0.9}}, "states_at_the_fermi_level_per_eV_per_atom": 0.23, "mean_states_per_eV_per_atom_in_ranges_from_the_fermi_level": {"−1.5 to 0 eV": 0.35, "−0.3 to 0 eV": 0.19, "0 to 0.3 eV": 0.33, "0 to 1.5 eV": 0.69}, "shares_at_the_fermi_level_percent": {"Ge 4p": 39, "La 5d": 19, "Au 5d": 10, "La 4f": 10, "Ge 4s": 6, "Ga 4p": 4, "Ga 4s": 3, "the rest": 9}, "states_at_the_fermi_level_per_eV_per_atom_of_its_element": {"La 5d": 0.22, "La 4f": 0.11, "Au 5d": 0.078, "Ga 4s": 0.063, "Ga 4p": 0.096, "Ge 4s": 0.037, "Ge 4p": 0.23}}, "structure": {"cell": {"a": 4.538, "c": 10.223}, "sites": [["La", "2g", 0, 0.5, 0.2526], ["Au", "1a", 0, 0, 0], ["Au", "2g", 0, 0.5, 0.6256], ["Ga", "1b", 0.5, 0.5, 0], ["Ge", "1c", 0.5, 0.5, 0.5], ["Ge", "1d", 0, 0, 0.5], ["Ge", "2g", 0, 0.5, 0.8703]], "relaxed_in": "r²SCAN", "starting_structure": "a calculated one from the Alexandria database"}, "ground_state": {"method": "r²SCAN", "program": "our DFT code", "energy_above_hull_meV_per_atom": 50, "magnetic_order": "none"}, "notes_on_the_results": {"notes": ["Within 1.5 eV of the Fermi level the density of states, per eV and atom and averaged over about 0.1 eV, is highest (3.37) at the upper end of that range. Within 1.5 eV of the Fermi level it is lowest (0.16) at −0.15 eV."]}, "run_times": {"this_property": ["Our DFT code, r²SCAN single point with density of states (10 atoms, 256 k-points, 1,575-point k-mesh for the density of states): 35 s on 16 vCPUs (AMD EPYC)."]}}